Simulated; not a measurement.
{"formula": "YCuTeS", "space_group": "P2_1/c", "property": "point defect", "of": {"defect": "Te vacancy"}, "method": {"name": "DD-RSH-CAM supercell at one k-point, with the atoms held where r²SCAN left them after a search in PBEsol, and corrected for its size", "program": "VASP 6.6.1, with our DFT code for the band gap and the permittivities, and pydefect 0.10.1 for the correction", "known_error": "Seven anion vacancies' levels were 0.2 eV from measured ones on average."}, "notes": ["Charges from +2 to 0 were calculated, in a supercell of 48 atoms whose images lie 9.7 Å apart. There, at one mean-value k-point, away from Γ, VASP relaxed six defect structures with PBEsol, and then, with r²SCAN, the best at each charge that the defect held. A relaxation stops, often at its first step in the second functional, once it is predicted to gain under 4 meV more in the first or 8 meV in the second, and that gain is counted. One that runs out of steps may have up to 50 meV left. The size correction (after Kumagai and Oba) uses a static permittivity of 20 to 37 by axis.", "Only the nearest neighbours are listed, so longer bonds may be left out.", "The remaining notes are on the crystal's structure and ground state.", "r²SCAN puts Cu's and Ag's filled d levels too high, so such a compound's gap is typically 0.6 to 1.1 eV too narrow, and can close.", "With spin–orbit coupling a gap in r²SCAN is usually too narrow, so it needn't be nearer the real one than the gap without."], "caution": "Some of these results are doubtful; see the notes after them.", "structure": {"cell": {"a": 6.309, "b": 7.42, "c": 7.441, "beta": 92.73}, "sites": [["Y", "4e", 0.1377, 0.0227, 0.2699], ["Cu", "4e", 0.4229, 0.6543, 0.4637], ["Te", "4e", 0.3791, 0.1115, 0.7242], ["S", "4e", 0.0774, 0.7322, 0.4993]], "relaxed_in": "r²SCAN", "starting_structure": "a guess, made by putting other elements into another crystal's structure, and relaxing or resizing it with learned potentials"}, "values": {"host_band_gap_eV": 1.17, "stable_charges": [2, 0], "further_charges_may_be_stable": true, "transition_levels": [{"charges": "+2/0", "above_valence_band_eV": 0.68, "below_conduction_band_eV": 0.49}]}, "ground_state": {"method": "r²SCAN", "program": "our DFT code", "energy_above_hull_meV_per_atom": 35, "magnetic_order": "none"}, "notes_on_the_results": {"notes": ["VASP then ran DD-RSH-CAM on three of the defect's structures and on the perfect cell, with the atoms held. Those are the states that were stable in r²SCAN or might become so, and the hybrid hasn't tested any other charge. The valence-band top is the perfect cell's highest level, moved by r²SCAN's step from its k-point to the true top, and the gap of 1.2 eV is DD-RSH-CAM's by our DFT code. These values leave out spin–orbit coupling, which narrows the ground state's gap by 0.10 eV. DD-RSH-CAM's share of exact exchange falls from 100% at short range to 9% at long range, which is the inverse of the crystal's electronic permittivity, and is half way between at 0.4 Å. In our tests DD-RSH-CAM gives Cu₂O its measured gap, but makes those of CuCl, CuBr and CuI 0.5 to 0.8 eV too wide.", "As the Fermi level rises through the gap, the defect's charge goes from +2 to 0. (+2/0) lies 0.68 eV above the valence-band top and 0.49 eV below the conduction-band bottom. It takes more than one electron at once (negative U), and there the charge +1 lies 0.21 eV higher. No negative state was found to be stable in the gap.", "Counting from the valence-band top, the study from r²SCAN's energies, in HSE06's gap of 1.1 eV, has (+2/0) at 0.60 eV. That puts (+2/0) 0.54 eV below HSE06's conduction-band bottom.", "At a charge of +2, one Cu atom nearby moves 1.3 Å away from the site, and then has 1 S at 2.27 Å and 3 Te at 2.54 to 2.65 Å. At a charge of 0, one Cu atom nearby moves 1.1 Å towards the site, and then has 1 S at 2.41 Å, 2 Cu at 2.53 Å and 2 Te at 2.84 to 2.95 Å.", "No run was made at a negative charge, since the search stops where PBEsol shows no level of the defect's own for more electrons, so such a state isn't ruled out."]}, "run_times": {"this_property": ["Our DFT code, r²SCAN DFPT permittivity and Born charges with their ground state (16 atoms, 108 k-points, 441-point k-mesh for the density and further k-points of its own for the field's response): 9.6 min on 16 vCPUs (Intel Xeon).", "Our DFT code, RPA@r²SCAN dielectric matrix at one q-point with its ground state (16 atoms, 2 k-points, 1,452 empty bands, 150 eV screening cutoff): 50 s on 16 vCPUs (Intel Xeon).", "Our DFT code, DD-RSH-CAM single point, 2 runs (16 atoms, 54 k-points): 4.2 to 5.3 min each on 16 vCPUs (Intel Xeon).", "Our DFT code, DD-RSH-CAM's screened stand-in single point with band energies (16 atoms, 54 k-points, bands at 1 k-point): 3.5 min on 16 vCPUs (AMD EPYC).", "Our DFT code, r²SCAN single point (16 atoms, 36 k-points): 15 s on 4 vCPUs (Intel Xeon).", "Our DFT code, HSE06 single point with band energies (16 atoms, 54 k-points, bands at 1 k-point): 4.4 min on 16 vCPUs (AMD EPYC).", "Our DFT code, HSE06 single point (16 atoms, 54 k-points): 3.6 min on 16 vCPUs (AMD EPYC).", "Our DFT code, r²SCAN single point with band energies (16 atoms, 54 k-points, bands at 4 k-points): 19 s on 4 vCPUs (Intel Xeon).", "Our DFT code, r²SCAN DFPT Γ-point phonons, permittivity and Born charges with their ground state (16 atoms, 108 k-points, 441-point k-mesh for the density and further k-points of its own for the field's response): 6.4 min on 16 vCPUs (AMD EPYC).", "pydefect, finite-size charge corrections, 8 runs: 2 to 3 s each on 4 vCPUs, summing to 17 s.", "Its runs, timed or not, include those on the perfect crystal, and the semilocal search for the defect's structures."]}}